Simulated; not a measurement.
{"formula": "Mg3Ag3In2", "space_group": "Pmmn", "property": "Bader charges", "method": {"name": "r²SCAN, with Bader's analysis of the density", "program": "our DFT code", "known_error": "In our tests on over 100 crystals, our DFT code's and VASP's mean charges of an element differed by 0.01 e in the median, and by about 0.3 e at most, in perchlorates, where our DFT code's match a calculation with all the electrons."}, "notes": ["Sites are numbered by element in the order of the structure's list, and are given only where an element's atoms differ by 0.05 e or more.", "A Bader charge is not an oxidation state: in a salt it's usually smaller, and in an alloy it also counts how the atoms share the space.", "Our own script averages the atoms' charges, and gives any maximum of the density on a bond between two like atoms of a non-metal or metalloid to those atoms.", "Electrons between the atoms, as in an electride, count as an atom's unless the density has a maximum there."], "structure": {"origin_choice": 2, "cell": {"a": 4.88, "b": 12.278, "c": 5.195}, "sites": [["Mg", "2a", 0.25, 0.25, 0.1613], ["Mg", "4e", 0.25, 0.6197, 0.6755], ["Ag", "2b", 0.25, 0.75, 0.147], ["Ag", "4e", 0.25, 0.0016, 0.1655], ["In", "4e", 0.25, 0.1231, 0.6709]], "relaxed_in": "r²SCAN", "starting_structure": "a calculated one from the Alexandria database"}, "values": {"mean_charges_e": {"Mg": 1.49, "Ag": -1.08, "In": -0.63}, "charges_of_unlike_sites_e": {"Ag1": -1.59, "Ag2": -0.82}, "mean_basin_volumes_Å3": {"Mg": 7.0, "Ag": 26.7, "In": 27.2}}, "ground_state": {"method": "r²SCAN", "program": "our DFT code", "energy_above_hull_meV_per_atom": 37, "magnetic_order": "none"}, "run_times": {"this_property": ["Our DFT code, r²SCAN single point with Bader charges (16 atoms, 288 k-points): 21 s on 16 vCPUs (Intel Xeon)."]}}